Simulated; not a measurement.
{"formula": "SnVSbO6", "space_group": "P4_2nm", "property": "surface energy and band edges", "of": {"face": "(1 1 0)", "termination": "3 O, with Sn2V2Sb2O6 at 1.29 Å beneath it as cut"}, "method": {"name": "r²SCAN+U (U = 1 eV on V) on a slab, with HSE06 for the band edges that are marked so", "program": "dft", "known_error": "Magnets with a gap are untested, and on ten faces of other crystals ionisation energies were on average 0.8 eV too low in r²SCAN and 0.4 eV off in HSE06, and up to 1.7 and 1.1 too low. No slab in those tests had a U."}, "notes": ["The slab was started in the crystal's magnetic order, and no other was tried at the face.", "The band edges are the crystal's own, and leave out the face's states in the gap.", "The moments are sizes, for each element's outermost atoms, however deep those lie. Each is within a sphere whose radius is about 0.4 of its atom's shortest bond, so a change in that bond at the face changes the value by that alone.", "The cut breaks 3.2 Sb–O (1.99 Å), 3.2 Sn–O (2.05 Å) and 3.2 V–O (2.00 Å) bonds per nm², for the two new faces together.", "The slab is bare and stoichiometric. A learned potential (PET-OMat) chose its cut and starting positions, from which r²SCAN+U relaxed it, with its middle held. A reconstruction may have been missed.", "The values leave out spin–orbit coupling.", "The remaining notes are on the crystal's structure and ground state.", "In our tests on oxides, the gap in r²SCAN with a U missed measured ones by 0.5 eV on average, and was about as often too wide as too narrow.", "r²SCAN+U can choose the wrong magnetic order, or give one to a crystal that really has none."], "caution": "Some of these results are doubtful; see the notes after them.", "values": {"surface_energy_J_per_m2": 1.15, "ionisation_energy_eV": 6.24, "electron_affinity_eV": 4.9, "ionisation_energy_hse06_eV": 7.17, "electron_affinity_hse06_eV": 4.68, "gap_at_face_eV": 1.14, "empty_surface_states_below_conduction_bottom_eV": 0.21, "tensile_surface_stress_averaged_over_directions_N_per_m": -0.3, "outer_atoms_move_out_from_slab_middle_A": {"O": {"least": -0.16, "greatest": 0.0}}, "moment_within_spheres_of_topmost_atoms_μB": {"V": 0.8}, "their_moment_within_spheres_in_the_crystal_μB": {"V": 1.53}}, "structure": {"cell": {"a": 4.664, "c": 9.41}, "sites": [["Sn", "2a", 0, 0, 0], ["V", "2a", 0, 0, 0.3321], ["Sb", "2a", 0, 0, 0.6656], ["O", "4c", 0.1899, 0.1899, 0.5017], ["O", "4c", 0.1969, 0.1969, 0.8279], ["O", "4c", 0.1989, 0.1989, 0.1678]], "relaxed_in": "r²SCAN+U (U = 1 eV on V)", "starting_structure": "a guess, made by putting other elements into another crystal's structure, and relaxing or resizing it with learned potentials", "slab": {"atoms": 216, "thickness_A": 19.8, "surface_cell": {"a": 9.41, "b": 13.19, "gamma": 90.0}}}, "ground_state": {"method": "r²SCAN+U", "program": "dft", "energy_above_hull_meV_per_atom": 0, "magnetic_order": "antiferromagnetic"}, "notes_on_the_results": {"notes": ["Those differ slightly, which adds to the error of any difference between the runs, and can by itself fail a check.", "In HSE06 the crystal and the slab may have their open shells in different states, so its band edges are less sure.", "The surface stress isn't converged with thickness: a thinner slab gives -0.1 N/m.", "In the slab's middle, the orbitals that have a U started from the crystal's own filling. Near its faces they went on from a thinner slab's, which had started from that too. The free atoms were slightly shaken. Some or all of the outer V ions ended in another filling than the crystal's. The outer ions' other fillings weren't searched, and one may lie lower."]}, "run_times": {"this_property": ["The learned potential PET-OMat, first guess at the structure, which DFT may not use (36 atoms): 9 s on 4 vCPUs (Intel Xeon).", "The learned potential PET-OMat, screening and relaxations of candidate slabs, 5 runs: from 11 s (at most 96 atoms) to 6.5 min (at most 200 atoms, 8 faces) on 16 vCPUs (Intel Xeon), summing to 12 min.", "r²SCAN+U relaxation in a fixed cell, 13 runs (spin-polarised): from 56 s (36 atoms, 45 k-points, 5 steps) to 52 min (108 atoms, 32 k-points, cell with vacuum, 13 steps) on 16 vCPUs, summing to 2.8 h.", "r²SCAN+U relaxation in a fixed cell, 3 runs (spin-polarised): from 10 min (36 atoms, 504 k-points, 6 steps) to 39 min (180 atoms, 16 k-points, cell with vacuum, 8 steps) on 32 vCPUs (Intel Xeon), summing to 66 min.", "r²SCAN+U single point, 17 runs (spin-polarised): from 24 s (36 atoms, 36 k-points) to 14 min (108 atoms, 72 k-points, cell with vacuum) on 16 vCPUs, summing to 83 min.", "r²SCAN+U single point, 5 runs (spin-polarised, cell with vacuum): from 16 min (108 atoms, 72 k-points) to 52 min (180 atoms, 36 k-points) on 32 vCPUs (Intel Xeon), summing to 2.8 h.", "r²SCAN+U single point with band energies, 2 runs (spin-polarised): 29 s (36 atoms, 45 k-points, bands at 1 k-point) and 19 min (216 atoms, 6 k-points, bands at 14 k-points, cell with vacuum) on 16 vCPUs (AMD EPYC).", "HSE06 single point with band energies (36 atoms, 45 k-points, bands at 2 k-points, spin-polarised): 3.4 min on 32 vCPUs (Intel Xeon).", "HSE06 single point, 2 runs (spin-polarised, cell with vacuum): 5.2 h (72 atoms, 15 k-points) and 5.2 h (144 atoms, 2 k-points) on 32 vCPUs (Intel Xeon).", "HSE06 single point, unfinished (72 atoms, 15 k-points, spin-polarised, cell with vacuum): 15 h on 16 vCPUs (Intel Xeon).", "r²SCAN+U single point (180 atoms, 6 k-points, spin-polarised, cell with vacuum): 32 min on 32 vCPUs (AMD EPYC).", "HSE06 single point, out of memory (108 atoms, 6 k-points, spin-polarised, cell with vacuum): 93 s on 32 vCPUs (Intel Xeon).", "Together these used 792 vCPU-hours.", "These runs were for 4 cuts of its faces together."]}}